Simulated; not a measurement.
{"step": "Si–H + H₂S → Si–SH + H₂", "site": "a dangling bond on Si, backed by three O", "place": "4.6 Å into the amorphous SiO₂ from interface 1, the Si face, (0001), of 4H-SiC under SiO₂", "stack": "SiO₂ on the polar faces of 4H-SiC", "series": ["a molecule that takes the H off one passivated site (at H189, a dangling bond on Si, backed by three O) in a stack of SiO₂ on the polar faces of 4H-SiC, by the molecule", "the step X–H + H₂S → X–SH + H₂ (X is the site's own atom), at the dangling bonds in a stack of SiO₂ on the polar faces of 4H-SiC"], "model": "The clean cell has 282 atoms and is 11.1 × 11.1 Å in the plane. It repeats 15 Å of 4H-SiC and 11 Å of amorphous SiO₂, with no vacuum. In the plane the 4H-SiC has r²SCAN's lattice constant (a = 3.078 Å). The film is one small, fully bonded network of about 2.2 g/cm³, which stands in for the glass. Interface 1 has 11 Si–O bonds to the film, with one C adatom on three Si. Interface 2 has eight C–Si and three C–O bonds to the film. The cell is one of 48 networks that were annealed by switching bonds under a model of springs, with eight H atoms on chosen sorts of site. The learned potential PET-MAD relaxed the lowest, and r²SCAN chose among eight for a low energy, a clean gap, a small field in the channel and a usual density. The cell was aged until 47 anneals and pushes with PET-MAD proposed nothing that r²SCAN put 0.01 eV lower. r²SCAN then relaxed its atoms and its period. A real interface has many local structures, and this is only one.", "method": "Plane-wave PAW DFT in our DFT code, with waves that fade out about a cutoff of 510 eV and end at 561, the one k-point (¼, ¼, ¼) and 0.01 eV of Gaussian smearing. A model of springs sketched routes for this step, with its possible partners and the sides from which they meet. A learned potential followed those, and proposed 4 routes. The meta-GGA r²SCAN took a single point at each one's top, and relaxed the ends of each, with all atoms free in a fixed lattice. It ran a climbing-image nudged elastic band of five inner images on 2 of them, and the one with about the lowest top is given, with a preference for the named bonds and for low ends. That path dipped under an end, so it was run again from the dip. The screened hybrid HSE06 then relaxed that route's ends and band again. The values in the double range-separated hybrid HISS are single points on HSE06's structures. The values in r²SCAN+rVV10 and the GGA RPBE are single points on r²SCAN's structures. The periodic images of each stage's fitted dipole are removed by this study's own model of layered dielectrics. Every functional's start, top and end were solved with a search for lower electronic states. This is one step at one site of one model, and another mechanism can be lower. The energies have no vibrations, tunnelling or temperature.", "known_errors": "Against 10 measured activation energies of H₂'s reaction with dangling bonds and of the H's loss, with zero-point terms, HSE06 was 0.35 eV off on average (16% of their size). That missed our marks, but beat predicting no change between like cases. The others' mean misses were: HISS 0.36 eV (17%), r²SCAN 0.39 eV (18%). At the Si and Ge of a channel, its barriers counted from H₂ in the gas were on average 0.33 eV too low (21%), and its energies to free an H atom 0.48 eV too high (18%). Some of the measured barriers count from H₂ dissolved in the oxide, which could move that first error by 0.1 eV (6%) either way. Those are all in Si, SiGe, SiC or SiO₂, and no other material's, passivant's or step's energy was checked. In 162 cases drawn at random, a wider search from another seed found a top over 0.1 eV lower in r²SCAN for 11, by up to 1.05 eV (65% of its barrier). In 124 cases, VASP's r²SCAN barrier on the same structures differed by 0.01 eV on average (0.9%).", "notes": ["In HSE06 and r²SCAN the program warned that an end may lie above its minimum, which would make the barrier from it too low.", "In HSE06 the path dips at least 0.07 eV under its end on that side of the top, so the barrier from that dip is higher.", "In r²SCAN the path dips at least 0.06 eV under its end on that side of the top, so the barrier from that dip is higher.", "In r²SCAN another route's end, with the products placed otherwise, lies 0.06 eV under this one's, so the barrier from there is that much higher."], "conventions": "The reaction energy is the end's less the start's. Each is this route's own local minimum, with the reactants or the products side by side, and their lowest form can lie well under it. Atoms keep their numbers in the clean stack, but for added ones and the site's own H, which follow those, and z runs across the layers. Each near atom is given in one periodic image, so a bond may cross the cell's edge. An IAO charge is an atom's charge in our DFT code's intrinsic atomic orbitals.", "bonds_in_HSE06": {"broken": ["Si188–H283", "S284–H286"], "formed": ["Si188–S284", "H283–H286"]}, "barrier_eV": {"HSE06": 2.0, "HISS": 2.25, "r²SCAN": 1.98, "r²SCAN+rVV10": 1.99, "RPBE": 1.69}, "reverse_barrier_eV": {"HSE06": 2.23, "HISS": 2.41, "r²SCAN": 2.23, "r²SCAN+rVV10": 2.23, "RPBE": 2.06}, "reaction_energy_eV": {"HSE06": -0.22, "HISS": -0.16, "r²SCAN": -0.25, "r²SCAN+rVV10": -0.25, "RPBE": -0.37}, "eV over the neutral passivated site alone and H₂S in the gas": {"start": {"HSE06": 0.53, "HISS": 0.4, "r²SCAN": 0.25, "r²SCAN+rVV10": -0.1, "RPBE": 1.15}, "top": {"HSE06": 2.53, "HISS": 2.65, "r²SCAN": 2.23, "r²SCAN+rVV10": 1.89, "RPBE": 2.83}, "end": {"HSE06": 0.3, "HISS": 0.24, "r²SCAN": 0.0, "r²SCAN+rVV10": -0.35, "RPBE": 0.78}}, "agreement_of_the_functionals": {"spread_of_the_barrier": "0.56 eV, or 28% of HSE06's barrier", "all_give_the_reaction_energy_one_sign": true}, "paths": {"HSE06": {"distance_along_it_angstrom": [0.0, 2.15, 4.26, 6.51, 8.58, 11.31, 13.1], "uncorrected_energy_eV": [0.0, 0.2, 2.0, 0.42, -0.08, -0.29, -0.22], "lengths_angstrom": {"Si188–H283": [1.45, 1.44, 1.67, 2.91, 4.1, 5.87, 5.9], "Si188–S284": [4.14, 3.42, 2.39, 2.13, 2.11, 2.11, 2.1], "H283–H286": [2.07, 2.24, 0.96, 0.74, 0.74, 0.74, 0.74], "S284–H286": [1.34, 1.33, 1.66, 2.57, 3.25, 4.22, 4.07]}}, "r²SCAN": {"distance_along_it_angstrom": [0.0, 2.07, 3.79, 5.86, 8.58, 10.84, 12.76], "uncorrected_energy_eV": [0.0, 0.32, 1.98, 0.54, -0.11, -0.31, -0.25], "lengths_angstrom": {"Si188–H283": [1.45, 1.44, 1.67, 2.76, 4.8, 5.78, 5.93], "Si188–S284": [4.16, 3.38, 2.41, 2.14, 2.11, 2.11, 2.1], "H283–H286": [2.09, 1.96, 0.96, 0.73, 0.74, 0.74, 0.74], "S284–H286": [1.34, 1.34, 1.67, 2.41, 2.63, 3.92, 4.09]}}}, "hydrogen's_vibrations_in_r²SCAN": {"moving_atoms_with_all_others_held": ["H283", "H286"], "harmonic_modes_per_cm": {"start": [357, 795, 850, 859, 2375, 2670], "top": ["938i", 550, 989, 1122, 1504, 2099], "end": [200, 272, 307, 336, 373, 4447]}, "zero_point_energy_to_add_eV": {"barrier": {"H": -0.102, "D": -0.072}, "reverse_barrier": {"H": 0.02, "D": 0.014}, "reaction_energy": {"H": -0.122, "D": -0.086}}}, "rates": {"about": "Estimates as (kT/h) exp(−barrier/kT), with any zero-point term above, and with no entropy or tunnelling. They are for atoms that already lie as at that end, so the supply of a reactant isn't in them. A barrier under 0.15 eV has none, nor has a path with no top between its ends, or an end that is held or that lies over a dip. The isotope ratio is from the harmonic partition functions of the modes above. An error of 0.1 eV is a factor of 18 at 125 °C, and of 6 at 400 °C.", "forward at 125 °C": {"log10_per_second": {"HSE06": -11.1, "HISS": -14.3, "r²SCAN": -10.9, "r²SCAN+rVV10": -11.0, "RPBE": -7.2}, "spread_in_decades": 7.1, "rate_over_that_with_D_for_every_moving_H": 2.8}, "forward at 400 °C": {"log10_per_second": {"HSE06": -1.1, "HISS": -2.9, "r²SCAN": -0.9, "r²SCAN+rVV10": -1.0, "RPBE": 1.3}, "spread_in_decades": 4.2, "rate_over_that_with_D_for_every_moving_H": 2.0}, "reverse at 125 °C": {"log10_per_second": {"HSE06": -15.6, "HISS": -17.8, "r²SCAN": -15.6, "r²SCAN+rVV10": -15.6, "RPBE": -13.4}, "spread_in_decades": 4.4, "rate_over_that_with_D_for_every_moving_H": 1.9}, "reverse at 400 °C": {"log10_per_second": {"HSE06": -3.7, "HISS": -5.0, "r²SCAN": -3.7, "r²SCAN+rVV10": -3.7, "RPBE": -2.4}, "spread_in_decades": 2.6, "rate_over_that_with_D_for_every_moving_H": 2.0}}, "electrons_in_HSE06": {"gap of 4H-SiC, eV": 3.13, "start": {"iao_charges": {"H283": -0.17, "S284": -0.15, "H285": 0.12, "H286": 0.11, "Si188": 1.56}, "localised orbitals over the valence edge of 4H-SiC": [{"eV": -0.54, "spin": "both", "filling": 1.0, "largest_shares": {"S284": 0.65}}]}, "top": {"iao_charges": {"H283": -0.13, "S284": -0.31, "H285": 0.13, "H286": 0.16, "Si188": 1.59}, "localised orbitals over the valence edge of 4H-SiC": [{"eV": -1.07, "spin": "both", "filling": 1.0, "largest_shares": {"S284": 0.37, "O276": 0.06}}, {"eV": -0.34, "spin": "both", "filling": 1.0, "largest_shares": {"S284": 0.43, "H283": 0.18, "H286": 0.12}}]}, "end": {"iao_charges": {"H283": -0.01, "S284": -0.3, "H285": 0.13, "H286": 0.0, "Si188": 1.58}, "localised orbitals over the valence edge of 4H-SiC": [{"eV": -0.52, "spin": "both", "filling": 1.0, "largest_shares": {"S284": 0.69}}]}}, "ends_in_HSE06": {"start": [{"atom": "H283", "bonds_angstrom": {"Si188": 1.452}}, {"atom": "S284", "bonds_angstrom": {"H286": 1.337, "H285": 1.339}, "bond_angles_degrees": [93.1]}, {"atom": "H285", "bonds_angstrom": {"S284": 1.339}}, {"atom": "H286", "bonds_angstrom": {"S284": 1.337}}, {"atom": "Si188", "bonds_angstrom": {"H283": 1.452, "O274": 1.606, "O276": 1.618, "O224": 1.657}, "bond_angles_degrees": [105.6, 107.2, 108.8, 110.0, 112.3, 112.6]}], "end": [{"atom": "H283", "bonds_angstrom": {"H286": 0.742}}, {"atom": "S284", "bonds_angstrom": {"H285": 1.344, "Si188": 2.098}, "bond_angles_degrees": [89.5]}, {"atom": "H285", "bonds_angstrom": {"S284": 1.344}}, {"atom": "H286", "bonds_angstrom": {"H283": 0.742}}, {"atom": "Si188", "bonds_angstrom": {"O274": 1.606, "O276": 1.614, "O224": 1.651, "S284": 2.098}, "bond_angles_degrees": [104.8, 107.1, 107.2, 109.2, 113.8, 114.4]}]}, "near_atoms_in_HSE06_angstrom": {"start": {"H286": [-0.98, 1.07, 0.4], "H283": [0.38, -0.4, -0.12], "S284": [-0.82, 1.35, 1.7], "Si188": [1.45, -1.27, -0.58], "H285": [0.51, 1.49, 1.58], "O274": [1.07, -2.82, -0.43], "O235": [0.07, 1.98, -1.94], "O259": [-2.04, -1.66, 1.12], "O224": [1.85, -1.01, -2.16], "O276": [2.77, -1.06, 0.34], "O245": [2.34, 1.8, -0.75], "O248": [-0.56, -1.7, -2.38], "Si218": [1.2, 2.86, -1.2], "O264": [-1.97, 0.48, -2.69], "O254": [0.6, 3.54, 0.11], "Si220": [-1.37, 1.99, -2.67], "Si205": [0.74, -1.37, -3.28], "O281": [-2.94, -1.65, -1.44], "Si212": [-2.82, -1.09, 2.43], "O231": [-3.48, 0.34, 2.01], "Si199": [0.09, -4.07, -0.61], "O236": [-2.41, 2.81, -1.74], "O275": [-1.98, -0.86, 3.8], "Si203": [4.25, -1.22, -0.29], "Si197": [-0.37, 4.53, 0.9], "O247": [4.51, 0.19, -1.07], "O249": [0.58, -0.27, 4.56], "O228": [-0.51, 1.95, 4.57], "O252": [0.1, 4.37, 2.45], "O268": [4.61, 2.3, 0.48], "O244": [4.29, -2.51, -1.25], "O270": [5.33, -1.44, 0.89], "O221": [-4.36, 3.75, -0.1]}, "top, those over 0.1 Å from the start": {"H286": [0.0, 0.0, 0.0], "H283": [0.01, -0.28, -0.92], "S284": [0.52, -0.11, 1.58], "Si188": [1.34, -1.16, -0.42], "H285": [1.38, 0.91, 1.47], "O274": [0.78, -2.65, -0.2], "O224": [1.76, -1.07, -2.06], "O248": [-0.64, -1.83, -2.48], "O254": [0.46, 3.34, 0.22], "O231": [-3.42, 0.42, 2.0], "Si203": [4.28, -1.2, -0.38], "O244": [4.36, -2.49, -1.35]}, "end, those over 0.1 Å from the start": {"H286": [-3.9, 0.74, -0.25], "H283": [-4.02, 0.96, -0.94], "S284": [0.07, 0.1, 0.38], "H285": [0.24, -0.5, 1.57], "O274": [0.99, -2.78, -0.36], "O259": [-2.1, -1.74, 1.18], "O224": [1.75, -0.96, -2.08], "O254": [0.46, 3.35, 0.18]}}, "other_routes_in_r²SCAN": ["Its top lies 0.05 eV over the given one's."], "run_times": ["r²SCAN relaxation in our DFT code (282 atoms): 48 s on 16 vCPUs (AMD EPYC).", "r²SCAN single point with a search for lower states in our DFT code, 4 runs (282 to 285 atoms): 92 to 382 s each on 16 vCPUs (AMD EPYC, Intel Xeon).", "sketches of the reaction's routes from a model of springs: 4 s on 2 vCPUs (AMD EPYC).", "searches for saddles and their ends with a learned potential, and not DFT (285 atoms): 108 s on one shared H100.", "r²SCAN single point in our DFT code, 4 runs (285 atoms): 41 to 102 s each on 16 vCPUs (AMD EPYC, Intel Xeon).", "r²SCAN relaxation of a reaction's end in our DFT code, 10 runs (285 atoms): 63 to 220 s each on 16 vCPUs (AMD EPYC, Intel Xeon).", "r²SCAN elastic band in our DFT code, 3 runs (285 atoms): 1,847 to 3,379 s each on 16 vCPUs (Intel Xeon).", "HSE06 relaxation in our DFT code (282 atoms): 221 s on 16 vCPUs (AMD EPYC).", "HSE06 single point with a search for lower states in our DFT code (282 atoms): 29 s on one H200.", "HSE06 relaxation of a reaction's end in our DFT code, 2 runs (285 atoms): 344 to 357 s each on 16 vCPUs (Intel Xeon).", "HSE06 elastic band in our DFT code (285 atoms): 5,965 s on 32 vCPUs (Intel Xeon).", "HSE06 single point with a search for lower states in our DFT code, 3 runs (285 atoms): 31 to 32 s each on one H100.", "HISS single point with a search for lower states in our DFT code, 3 runs (285 atoms): 46 to 48 s each on one H100.", "HISS single point with a search for lower states in our DFT code (282 atoms): 53 s on one H200.", "RPBE single point with a search for lower states in our DFT code, 4 runs (282 to 285 atoms): 62 to 312 s each on 16 vCPUs (AMD EPYC, Intel Xeon, Intel Xeon 6975P-C).", "r²SCAN+rVV10 single point with a search for lower states in our DFT code, 4 runs (282 to 285 atoms): 76 to 219 s each on 16 vCPUs (AMD EPYC, Intel Xeon).", "r²SCAN displacements of hydrogen in our DFT code, 3 runs (285 atoms): 188 to 490 s each on 16 vCPUs (AMD EPYC, Intel Xeon)."]}